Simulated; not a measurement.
{"material": "amorphous Zn₄₁Ga₃₂In₂₇ oxide", "nominal_atomic_percent": {"Ga": 13.94, "In": 11.76, "O": 56.43, "Zn": 17.86}, "how_its_cells_were_made": "The learned potential PET-MAD-S 1.6 cooled 6 melts of about 101 atoms (starting temperature 3000 to 3600 K) at 65 to 79 K/ps, with its pressure corrected to DFT's, to 45% of their starting temperature, and then to 300 K in a few ps. VASP, in r²SCAN+rVV10 without spin, then relaxed each glass's atoms and volume at 0 K. Springs kept the hot anions from pairing. So fast a quench leaves more disorder than a real glass has, and the composition may really crystallise or unmix.", "cell": "Number 5 of 6. One cell's values scatter about the glass's.", "atoms_in_the_cell": {"Ga": 14, "In": 12, "O": 57, "Zn": 18}, "structure": {"method": "A learned potential's quench, last relaxed in r²SCAN+rVV10 by our DFT code.", "cubic_cell_side_angstrom": 10.784, "positions_angstrom": {"Ga": [[1.88, 9.52, 9.46], [9.97, 6.18, 6.75], [1.06, 5.16, 1.62], [9.56, 3.85, 3.1], [5.04, 6.92, 1.63], [7.82, 0.13, 5.94], [2.18, 9.45, 6.31], [8.99, 1.18, 8.55], [5.63, 6.65, 7.44], [3.48, 1.5, 3.43], [6.26, 4.08, 0.59], [2.19, 7.31, 3.67], [4.94, 0.47, 5.99], [4.76, 8.47, 9.69]], "In": [[3.49, 5.02, 9.84], [3.77, 4.65, 2.83], [5.78, 10.07, 3.18], [2.79, 1.64, 8.04], [2.57, 6.68, 7.31], [1.47, 4.1, 5.11], [5.22, 4.08, 6.03], [0.21, 1.33, 5.47], [8.96, 0.19, 2.55], [5.87, 2.32, 8.54], [0.57, 3.88, 8.49], [6.69, 2.35, 3.26]], "O": [[3.55, 4.47, 4.85], [9.16, 8.81, 2.62], [1.92, 2.14, 4.2], [10.71, 6.29, 0.77], [3.95, 6.9, 3.17], [8.59, 5.37, 2.76], [10.12, 3.48, 4.85], [10.11, 2.42, 9.43], [6.38, 9.27, 9.98], [1.54, 8.54, 2.55], [1.59, 5.75, 9.06], [5.03, 1.58, 4.43], [3.25, 0.09, 6.59], [7.14, 6.65, 8.38], [0.97, 5.7, 6.37], [2.73, 7.9, 5.39], [9.66, 0.56, 0.58], [10.63, 0.64, 3.57], [7.01, 10.59, 1.57], [5.67, 5.17, 1.97], [1.36, 0.38, 8.92], [3.35, 9.33, 10.51], [4.44, 2.38, 7.0], [7.98, 4.49, 10.71], [8.64, 2.42, 2.4], [6.18, 8.1, 2.39], [2.77, 5.17, 1.04], [0.23, 3.57, 1.93], [4.47, 8.01, 7.91], [5.26, 3.97, 9.87], [0.53, 10.11, 6.01], [9.92, 7.46, 8.08], [5.34, 9.55, 5.12], [9.07, 1.45, 6.66], [7.49, 0.5, 4.14], [6.44, 0.61, 7.03], [4.54, 1.14, 9.74], [8.68, 7.83, 10.76], [6.92, 3.79, 7.41], [9.09, 10.11, 8.65], [0.57, 8.79, 10.55], [1.25, 2.7, 6.84], [7.53, 1.59, 9.61], [4.2, 5.37, 7.65], [4.68, 6.84, 10.63], [5.88, 6.29, 5.59], [1.42, 5.63, 3.44], [2.35, 3.11, 9.56], [3.73, 2.72, 2.09], [8.55, 9.28, 5.96], [3.8, 10.59, 2.76], [1.88, 0.92, 1.02], [1.78, 8.54, 7.9], [9.05, 6.55, 5.25], [6.99, 3.79, 4.74], [6.33, 2.38, 1.22], [9.52, 4.61, 7.66]], "Zn": [[8.51, 3.41, 6.21], [0.2, 7.03, 9.68], [10.69, 8.12, 1.65], [7.52, 5.68, 4.4], [0.54, 1.29, 10.47], [4.81, 7.73, 4.84], [9.0, 8.27, 4.42], [9.64, 9.67, 10.46], [2.54, 9.86, 1.5], [8.53, 2.4, 0.39], [7.89, 8.31, 8.93], [6.17, 0.42, 10.68], [3.44, 2.0, 0.3], [7.4, 8.72, 1.04], [0.9, 1.79, 2.45], [10.1, 9.22, 7.21], [7.84, 4.89, 8.78], [8.75, 6.01, 0.93]]}}, "density": {"method": "The volume that VASP's r²SCAN+rVV10 gave after the learned potential's quench.", "known_error": "It was 4% from the measured density (root mean square) in 45 oxide glasses and dense films.", "g_per_cm3": 5.88}, "thermal_conductivity": {"method": "Calculated by the harmonic theory of Allen and Feldman, in r²SCAN+rVV10 without spin, by our plane-wave PAW DFT code. That relaxed the cell's atoms again at its volume, to 0.003 eV/Å, and found its force constants by perturbation theory, at 500 eV and Γ. They were interpolated to 4×4×4 wavevectors, with the long-ranged forces of the Born charges. A mode's diffusivity sums its couplings to the others by the heat flux, and we gave that sum's delta function a Gaussian's standard deviation of 0.97 meV, which is four spacings of the lower half of the modes. The modes have Bose–Einstein statistics, and the structure is frozen at every temperature. Anharmonicity, the long free paths of sound waves, any electrons' heat and a film's interfaces are left out.", "known_error": "It usually reads low, and it failed its check on films. For about 55 bulk oxide glasses at room temperature, it gave a median 0.8 of the measured value, and 0.65 to 1.1 for eight in ten. About a quarter of those were measured as diffusivities, which we multiplied by our own heat capacities. For 19 oxide and nitride films the median was 0.8 too, but that range was 0.5 to 1.6, and it predicted the changes between one laboratory's films no better than assuming none. In–Zn and In–Ga–Zn oxides read 0.45 to 0.75, and no oxide of Hf or Zr could be checked. Other temperatures are nearly unchecked, and the cold values can be much lower still, as Si₃N₄'s was at 100 K.", "at_300_k_w_per_m_k": 0.784, "along_x_y_and_z_at_300_k_w_per_m_k": [0.808, 0.727, 0.815], "by_temperature_w_per_m_k": {"100 K": 0.465, "150 K": 0.597, "200 K": 0.684, "250 K": 0.743, "300 K": 0.784, "400 K": 0.833, "500 K": 0.859, "600 K": 0.875}}, "dielectric_response": {"method": "Perturbation theory in r²SCAN+rVV10 by our DFT code, on a shifted 2×2×2 mesh, with the ions' part from the harmonic modes at Γ. One soft mode can dominate that part in a cell.", "known_error": "These weren't themselves checked against measurements. In 356 oxide cells both constants were a median 2% above those of a method in VASP, whose static constant erred by about 25% against measured oxides. That one was 1.6 to 1.8 times too high for five of nine films with much La or Zr, and only 0.4 to 0.6 of the four highest measured constants, those of Nb₂O₅, SrTa₂O₆, LaLuO₃ and a bismuth borate.", "electronic_dielectric_constant": 4.07, "static_dielectric_constant": 14.7, "mean_born_charges_e": {"Ga": 2.81, "In": 3.22, "O": -2.05, "Zn": 2.16}}, "run_times": ["r²SCAN+rVV10 relaxation, perturbation theory with a field and Allen–Feldman sums in our DFT code (101 atoms): 709 s on 16 vCPUs (AMD EPYC)."]}